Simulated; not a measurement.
{"formula": "In2VBr4", "space_group": "Pbam", "property": "electric field gradients and quadrupole couplings", "method": {"name": "r²SCAN+U+rVV10 (U = 1 eV on V)", "program": "dft", "known_error": "In our tests on 74 crystals, none a known magnet or with a U, 83 quadrupole couplings lay typically 10% from the measured ones, but small ones can be far off, and in four salts with nearly degenerate d orbitals Fe's Mössbauer splittings were mostly 1.6 to 3 times too large."}, "notes": ["The gradients are for atoms at rest. Vzz is the tensor's principal value of largest size. A coupling is the size of eQVzz/h, for the isotope's tabulated quadrupole moment Q (Stone, IAEA, INDC(NDS)-0833, 2021). A site's number counts its element's sites in the structure's order.", "Spin–orbit coupling is left out, which can move the gradients at and beside In. In our tests it moved some heavy elements' by next to nothing, and Bi's in Bi₂Se₃ by over half.", "The gradients are those of the magnetic state, whose order, uneven filling of the orbitals or slight distortion can give a site a gradient or an asymmetry that the structure's symmetry forbids. Where it makes a site's atoms differ, the largest is given. An NQR line leaves out the hyperfine field of that order, which would split it.", "The remaining notes are on the crystal's structure and ground state.", "In our tests on five chlorides and bromides, the gap in r²SCAN with a U was up to 1.5 eV too narrow.", "r²SCAN+U+rVV10 can choose the wrong magnetic order, or give one to a crystal that really has none."], "caution": "Some of these results are doubtful; see the notes after them.", "structure": {"cell": {"a": 8.9, "b": 11.84, "c": 3.951}, "sites": [["In", "4g", 0.0792, 0.3337, 0], ["V", "2b", 0, 0, 0.5], ["Br", "4g", 0.1734, 0.0775, 0], ["Br", "4h", 0.1441, 0.8064, 0.5]], "relaxed_in": "r²SCAN+U+rVV10 (U = 1 eV on V)", "starting_structure": "a calculated one from the Alexandria database"}, "values": {"sites": {"In": {"Vzz_1e21_V_per_m2": 2.45, "asymmetry": 0.48, "isotope": "115In", "quadrupole_coupling_size_MHz": 45.7, "highest_NQR_line_MHz": 7.47}, "V": {"Vzz_1e21_V_per_m2": -0.93, "asymmetry": 0.82, "isotope": "51V", "quadrupole_coupling_size_MHz": 1.16, "highest_NQR_line_MHz": 0.232}, "Br1": {"Vzz_1e21_V_per_m2": 5.55, "asymmetry": 0.99, "isotope": "79Br", "quadrupole_coupling_size_MHz": 41.4, "highest_NQR_line_MHz": 23.9}, "Br2": {"Vzz_1e21_V_per_m2": -6.56, "asymmetry": 0.78, "Vzz_axis": "along c", "isotope": "79Br", "quadrupole_coupling_size_MHz": 48.9, "highest_NQR_line_MHz": 26.8}}}, "ground_state": {"method": "r²SCAN+U+rVV10", "program": "dft", "energy_above_hull_meV_per_atom": 23, "magnetic_order": "ferromagnetic", "kind_of_order_is_decided_in_this_method": false}, "notes_on_the_results": {"notes": ["By Löwdin's projections, Br1's p orbital along the axis of Vzz holds 1.81 electrons, and the two across it 1.82 each on average; Br2's p orbital along the axis of Vzz holds 1.82 electrons, and the two across it 1.78 each on average. These counts move charge from anions to cations, so they compare only between sites with like neighbours, and to about 0.03 electron. In our tests an imbalance of under 0.2 electron followed the gradient poorly.", "Where the asymmetry is near 1, Vzz's sign and axis say little.", "The remaining notes are on the crystal's structure and ground state.", "The magnetic order is undecided, since the lowest states are too close to rank with confidence.", "The gap depends on the order: in r²SCAN+U+rVV10 and on the same k-points, another state, with opposed spins and no net moment, has a gap that is 0.16 eV wider."]}, "run_times": {"this_property": ["r²SCAN+U+rVV10 single point with electric field gradients (14 atoms, 112 k-points, spin-polarised): 50 s on 16 vCPUs (Intel Xeon).", "r²SCAN+U+rVV10 single point (14 atoms, 112 k-points, spin-polarised): 47 s on 16 vCPUs (Intel Xeon).", "Together these used 26 vCPU-minutes."]}}